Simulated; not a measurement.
{"formula": "InIBr2", "space_group": "C2/m", "property": "relaxed structure and formation energy", "method": {"name": "r²SCAN+rVV10", "program": "dft", "known_error": "On layered crystals in our tests, it missed measured formation enthalpies by 0.08 eV per atom and volumes by 1.9% on average. Its competing phases and elements may have used any of our builds. Put on one zero, their energies agreed within 0.13 meV per atom in nine of ten, but about one magnetic run in fifty ended in another state."}, "notes": ["A learned potential took the relaxation's first steps, and DFT finished it. No distortion of lower symmetry was looked for, except any that an order of spins or orbitals brings, so the crystal may be unstable against one.", "The values with spin–orbit coupling rest on a further run, with no atom moved. All the others leave it out.", "The hull is built from a list of measured and predicted phases of these elements, in the same method. Most of those were relaxed by a learned potential and then loosely by DFT, which in a few left the potential's cell as it was.", "The formation energy is relative to fcc In, solid I₂ and solid Br₂.", "Our list of phases has no other structure of this formula, so none was compared.", "The gap of a halide in r²SCAN+rVV10 is typically 25 to 35% too narrow, by our tests.", "With spin–orbit coupling a gap in r²SCAN+rVV10 is usually too narrow, so it needn't be nearer the real one than the gap without."], "values": {"formation_energy_eV_per_atom": -0.875, "energy_above_hull_meV_per_atom": 1, "cohesive_energy_eV_per_atom": 2.64, "band_gap_eV": 2.43, "gap_is_direct": false, "least_direct_gap_eV": 2.55, "density_g_per_cm3": 4.92, "volume_Å3_per_atom": 33.87, "magnetic_order": "none", "formation_energy_with_spin_orbit_eV_per_atom": -0.87, "band_gap_with_spin_orbit_eV": 2.26, "least_direct_gap_with_spin_orbit_eV": 2.43, "dimensions_of_bonding": 2, "is_polar": false, "nearest_neighbours_Å": {"In–Br": 2.7, "In–I": 2.89}, "neighbours": {"In": "4 Br (2 at 2.70 and 2 at 2.71 Å) and 2 I at 2.89 Å [InBr₄I₂ octahedron, angles 86 to 94°]", "I": "2 In at 2.89 Å (91° apart)", "Br": "2 In at 2.70 and 2.71 Å (94° apart)"}, "shortest_distances_of_other_pairs_Å": {"In–In": 3.95}, "lowest_mixture_of_other_formulas": [{"formula": "InBr3", "space_group": "C2/m", "share_of_atoms": 0.667, "formation_energy_eV_per_atom": -1.007, "structure_is_from": "the Materials Project"}, {"formula": "InI3", "space_group": "C2/m", "share_of_atoms": 0.333, "formation_energy_eV_per_atom": -0.614, "structure_is_by_analogy": true}], "energy_above_that_mixture_meV_per_atom": 1}, "structure": {"cell": {"a": 6.769, "b": 12.288, "c": 6.781, "beta": 106.12}, "sites": [["In", "4g", 0, 0.1673, 0], ["I", "4i", 0.2331, 0, 0.2643], ["Br", "8j", 0.2387, 0.3214, 0.237]], "relaxed_in": "r²SCAN+rVV10", "before_relaxation": {"source": "a calculated one from the Alexandria database", "space_group": "C2/m", "cell": {"a": 6.942, "b": 12.562, "c": 7.432, "beta": 104.12}, "sites": [["In", "4g", 0, 0.1674, 0], ["I", "4i", 0.2143, 0, 0.243], ["Br", "8j", 0.2327, 0.3185, 0.2166]]}}, "notes_on_the_results": {"notes": ["Through its 2 I and 4 Br, In shares edges with 3 In.", "The strongest bonds, judged by their lengths, form layers, and the shortest contact between those is Br–Br at 3.94 Å.", "The relaxed crystal is itself among the listed phases, one from Alexandria.", "No moments survive from a start with parallel spins.", "The band gap is indirect, from the zone-boundary point k = (0, 1, 0) to a point near k = (0.56, 0, −0.41). The least direct gap lies at a point near k = (0.61, 0, −0.46). Here k is in the reciprocal axes of the conventional cell."]}, "run_times": {"relaxation_and_ground_state": ["The learned potential PET-MAD, first guess at the structure, which DFT may not use (8 atoms): 15 s on 4 vCPUs (AMD EPYC).", "r²SCAN+rVV10 single point, 2 runs (8 atoms): 14 s (3×3×3 k-mesh) and 32 s (36 k-points, spin-polarised) on 4 vCPUs (Intel Xeon).", "r²SCAN+rVV10 relaxation (8 atoms, 36 k-points, 8 steps): 47 s on 4 vCPUs (Intel Xeon).", "r²SCAN+rVV10 relaxation (8 atoms, 160 k-points, 5 steps): 20 s on 16 vCPUs (Intel Xeon).", "r²SCAN+rVV10 single point with band energies (8 atoms, 36 k-points, bands at 64 k-points): 12 s on 16 vCPUs (Intel Xeon).", "r²SCAN+rVV10 single point with band energies, 2 runs (8 atoms, 36 k-points): 27 s (bands at 24 k-points) and 27 s (bands at 15 k-points) on 4 vCPUs (Intel Xeon).", "r²SCAN+rVV10+SOC single point with band energies, 2 runs (8 atoms, 3×3×3 k-mesh): 11 s (bands at 13 k-points) and 11 s (with a search for the band edges over many further k-points) on 16 vCPUs (Intel Xeon).", "Together these used 25 vCPU-minutes."]}}